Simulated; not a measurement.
{"formula": "RuRh4Pt5", "space_group": "P4/mmm", "property": "plasma frequency and Fermi velocity", "method": {"name": "r²SCAN", "program": "The DFT code and BoltzTraP2 26.3.1", "known_error": "In our tests on 28 metals, its plasma frequencies missed the measured ones by 13% in the median and were mostly too high, most of all in the magnets Fe and FeSn, at 1.7 and 2.6 times the measured."}, "notes": ["BoltzTraP2 interpolated the bands from 2380 irreducible k-points. The sums over the Fermi surface are at 300 K, without spin–orbit coupling. The plasma frequency is Drude's, unscreened. All electrons are taken to have one mean free path λ, which isn't calculated. Correlations that make electrons heavier are left out.", "These are the figures of the magnetic order that is given, and can change much with that order."], "caution": "The crystal's structure or ground state is in some doubt; see the notes after the results.", "values": {"plasma_frequency_eV": 7.01, "rms_fermi_velocity_1e5_m_per_s": 4.27, "resistivity_times_mean_free_path_1e-16_ohm_m2": 4.76, "lowest_plasma_frequency_eV": 6.39, "highest_plasma_frequency_eV": 7.3, "resistivity_times_mean_free_path_along_best_axis_1e-16_ohm_m2": 4.26, "resistivity_times_mean_free_path_along_worst_axis_1e-16_ohm_m2": 6.23, "spin_polarisation_of_current_percent": -20}, "structure": {"cell": {"a": 2.733, "c": 19.388}, "sites": [["Ru", "1a", 0, 0, 0], ["Rh", "2g", 0, 0, 0.2001], ["Rh", "2g", 0, 0, 0.3997], ["Pt", "1d", 0.5, 0.5, 0.5], ["Pt", "2h", 0.5, 0.5, 0.0981], ["Pt", "2h", 0.5, 0.5, 0.2998]], "relaxed_in": "r²SCAN", "starting_structure": "a calculated one from the Alexandria database"}, "ground_state": {"method": "r²SCAN", "program": "dft", "energy_above_hull_meV_per_atom": 26, "magnetic_order": "ferromagnetic", "kind_of_order_is_decided_in_this_method": false}, "notes_on_the_results": {"notes": ["The plasma frequency is 7.30 eV in the ab plane and 6.39 along c, with a root mean square of 7.01.", "The resistivity times λ is 4.26 × 10⁻¹⁶ Ω m² in the ab plane and 6.23 along c, with a harmonic mean of 4.76.", "The mean plasma frequency is 4.43 eV for the majority spin and 5.43 eV for the minority spin, which add in squares. In these sums the two spins have 0.80 and 0.69 states per eV and atom, with root-mean-square velocities of 3.69 and 4.85 × 10⁵ m/s. With one relaxation time, the current's spin polarisation is 20%, in favour of the minority spin.", "The remaining notes are on the crystal's structure and ground state.", "The magnetic order is undecided, since the lowest states are too close to rank with confidence. DFT often gives a metal weak moments that the real one lacks, so this one's may not be real.", "The ground state leaves out spin–orbit coupling, which is strong on Rh, and can change or remove the moments, and with them the order and any gap."]}, "run_times": {"this_property": ["r²SCAN single point with band energies, 17 runs (10 atoms, 676 k-points, spin-polarised): from 18 s (bands at 340 k-points) to 51 s (bands at 320 k-points) on 16 vCPUs (AMD EPYC), summing to 9.0 min.", "BoltzTraP2, band interpolation and Boltzmann transport, 5 runs (10 atoms): from 14 s (46 bands, 77 irreducible k-points) to 76 s (50 bands, 2,380 irreducible k-points) on 4 vCPUs (AMD EPYC), summing to 2.9 min.", "Together these used 2.6 vCPU-hours."]}}